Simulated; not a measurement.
{"formula": "Nb2VMn3", "space_group": "P6_3/mmc", "property": "magnetic moments under pressure", "method": {"name": "r²SCAN, from cells of slightly less and more volume with the shape and atoms relaxed, at 0 K", "program": "dft", "known_error": "In our tests of r²SCAN on three strongly magnetic metals, the net moment's fall with pressure was within 12% of the measured one in two of them, but three times too small in YFe₂, and in 29 crystals whose d ln m/d ln V was 1 or more, another meta-GGA found no magnetic order in half, and typically differed by a factor of two in the rest."}, "notes": ["r²SCAN can give V, Cr or Mn moments that are too large, or that the real metal lacks, and may then make it far too soft. In one test, on ten metals in which a third or more of the atoms were of those elements and had at least 1 μB, three bulk moduli were 24 to 43% below the measured ones, and the rest within 18%.", "The remaining notes are on the crystal's structure and ground state.", "A non-collinear magnetic order, of which none was calculated, may be lower.", "r²SCAN can give a metal moments that are too large, or that the real one lacks, and can choose the wrong order."], "caution": "The crystal's structure or ground state is in some doubt; see the notes after the results.", "structure": {"cell": {"a": 5.023, "c": 7.994}, "sites": [["Nb", "4f", "1/3", "2/3", 0.0682], ["V", "2a", 0, 0, 0], ["Mn", "6h", 0.8285, 0.657, 0.25]], "relaxed_in": "r²SCAN", "starting_structure": "a calculated one from the Open Quantum Materials Database"}, "values": {"log_moment_slope_with_log_volume": 2.18, "hydrostatic_bulk_modulus_GPa": 134}, "ground_state": {"method": "r²SCAN", "program": "dft", "energy_above_hull_meV_per_atom": 16, "magnetic_order": "antiferromagnetic"}, "notes_on_the_results": {"notes": ["With 2% less and more volume (steps of 0.02 in ln V), and the shape and atoms relaxed, in the same magnetic order, the pressure changes by +2.80 and −2.54 GPa, which is a bulk modulus of 134 GPa. Each 1% of volume changes a by 0.33% and c by 0.33%.", "The integral of the spin density's size, which is 1.80 μB per atom, changes by −4.42% when squeezed and by +4.30% when stretched, so d ln m/d ln V is 2.18.", "The remaining notes are on the crystal's structure and ground state.", "In its magnetic order, a distortion strains the crystal by up to 1.2% and shifts atoms by up to 0.05 Å, which is averaged out in the structure that is given."]}, "run_times": {"this_property": ["r²SCAN relaxation in a fixed cell, 8 runs (24 atoms, 240 k-points, spin-polarised): from 51 s (2 steps) to 2.8 min (3 steps) on 16 vCPUs, summing to 11 min."]}}